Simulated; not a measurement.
{"series": "CH2CH(CH)O* → CHCH(CH)O* + H*, on the clean faces of conductors", "what_changes": "the face", "about": "These values are gathered from the members' own records, and the series may have further members that aren't given here. A pair of members is compared in the methods that have both. The methods disagree on it if two put it in opposite orders, each by more than any stated margin, and it's otherwise too close to tell if one is within that margin. Signs are counted likewise. A percentage is null where the mean size is within the margin. Agreement between methods doesn't show that they're right.", "quantities": [{"quantity": "the reaction's energy, in eV", "methods_and_checks": ["Plane-wave PAW DFT. rev-vdW-DF2 made the structures and vibrations, from starts that learned potentials proposed, and r²SCAN+rVV10, optB88-vdW and RPBE are single points on those structures. optB88-vdW is close kin to rev-vdW-DF2, so their agreement shows little, and RPBE has no dispersion, so it binds large fragments too weakly. A star marks what is adsorbed. Each fragment is alone in its cell on a clean face, where a film that grows is crowded and rough. Energies are electronic, with no zero-point energy unless they say so. Against 9 binding energies of H, O and small molecules on Ru, Rh and Ir, derived from measurements, the mean absolute error was 0.33 eV (29% of the mean size) in rev-vdW-DF2, 0.49 (43%) in r²SCAN+rVV10, 0.33 (29%) in optB88-vdW and 0.29 (25%) in RPBE. In rev-vdW-DF2, all of them were too strong. RPBE's error is mostly that of NH₃ and two alkanes, which it binds too weakly or not at all. In rev-vdW-DF2, 7 differences between them of over 0.2 eV (0.61 on average) were 25% off, and 100% had the right sign. So rev-vdW-DF2 missed our pass mark (0.2 eV and 25%, with differences under 50% off and 85% right in sign). Trends between faces are barely tested. No measured case had a halogen, a precursor or a large ligand, or was on Mo or a compound."], "members": [{"member": "Ir(100)", "rev-vdW-DF2": -0.05, "r²SCAN+rVV10": -0.06, "optB88-vdW": 0.03, "RPBE": -0.06}, {"member": "Ir(211)", "rev-vdW-DF2": -0.41, "r²SCAN+rVV10": -0.46, "optB88-vdW": -0.33, "RPBE": -0.43}, {"member": "Rh(100)", "rev-vdW-DF2": 0.09, "r²SCAN+rVV10": 0.03, "optB88-vdW": 0.18, "RPBE": 0.21}], "agreement": {"margin": 0.05, "all methods but RPBE": {"on_each_member's_sign": {"agree": 1, "disagree": 0, "too_close_to_tell": 2}, "on_each_pair's_order": {"agree": 3, "disagree": 0}}, "all methods": {"on_each_member's_sign": {"agree": 1, "disagree": 0, "too_close_to_tell": 2}, "on_each_pair's_order": {"agree": 3, "disagree": 0}}, "r²SCAN+rVV10 against rev-vdW-DF2": {"on_each_member's_sign": {"agree": 1, "disagree": 0, "too_close_to_tell": 2}, "on_each_pair's_order": {"agree": 3, "disagree": 0}, "mean_difference": -0.04, "mean_absolute_difference_as_percent_of_the_mean_size": 21.8, "mean_absolute_difference_in_changes_between_members_as_percent_of_their_mean_size": 10.0}, "optB88-vdW against rev-vdW-DF2": {"on_each_member's_sign": {"agree": 2, "disagree": 0, "too_close_to_tell": 1}, "on_each_pair's_order": {"agree": 3, "disagree": 0}, "mean_difference": 0.0833, "mean_absolute_difference_as_percent_of_the_mean_size": 45.5, "mean_absolute_difference_in_changes_between_members_as_percent_of_their_mean_size": 2.0}, "RPBE against rev-vdW-DF2": {"on_each_member's_sign": {"agree": 2, "disagree": 0, "too_close_to_tell": 1}, "on_each_pair's_order": {"agree": 3, "disagree": 0}, "mean_difference": 0.03, "mean_absolute_difference_as_percent_of_the_mean_size": 27.3, "mean_absolute_difference_in_changes_between_members_as_percent_of_their_mean_size": 28.0}}}, {"quantity": "the barrier, as the rise from the reactants to the highest of them, the top and the products, in eV", "methods_and_checks": ["Plane-wave PAW DFT. rev-vdW-DF2 made the structures and vibrations, from starts that learned potentials proposed, and r²SCAN+rVV10, optB88-vdW and RPBE are single points on those structures. optB88-vdW is close kin to rev-vdW-DF2, so their agreement shows little, and RPBE has no dispersion, so it binds large fragments too weakly. A star marks what is adsorbed. Each fragment is alone in its cell on a clean face, where a film that grows is crowded and rough. Energies are electronic, with no zero-point energy unless they say so. Against 15 barriers of small molecules on Ru, Rh, Ir and NiAl, derived from measurements (three are those of functionals that match molecular beams, one of them RPBE), the mean absolute error was 0.41 eV (46% of the mean size) in rev-vdW-DF2, 0.50 (55%) in r²SCAN+rVV10, 0.35 (39%) in optB88-vdW and 0.16 (18%) in RPBE. On average rev-vdW-DF2 put the 7 from the gas 0.56 eV (77%) too low, the 5 splittings on the surface 0.29 eV (31%) too low and the 3 recombinations 0.28 eV (22%) too high. In rev-vdW-DF2, 29 differences between them of over 0.2 eV (0.87 on average) were 58% off, and 86% had the right sign. So rev-vdW-DF2 missed our pass mark (0.2 eV and 25%, with differences under 50% off and 85% right in sign). RPBE met it. Trends between faces are barely tested. No measured case had a halogen, a precursor or a large ligand, or was on Mo or a silicide."], "members": [{"member": "Ir(100)", "rev-vdW-DF2": 0.67, "r²SCAN+rVV10": 0.71, "optB88-vdW": 0.76, "RPBE": 0.64}, {"member": "Ir(211)", "rev-vdW-DF2": 0.47, "r²SCAN+rVV10": 0.48, "optB88-vdW": 0.55, "RPBE": 0.45}, {"member": "Rh(100)", "rev-vdW-DF2": 0.64, "r²SCAN+rVV10": 0.61, "optB88-vdW": 0.74, "RPBE": 0.75}], "agreement": {"margin": 0.05, "all methods but RPBE": {"on_each_member's_sign": {"agree": 3, "disagree": 0}, "on_each_pair's_order": {"agree": 2, "disagree": 0, "too_close_to_tell": 1}}, "all methods": {"on_each_member's_sign": {"agree": 3, "disagree": 0}, "on_each_pair's_order": {"agree": 2, "disagree": 1}}, "r²SCAN+rVV10 against rev-vdW-DF2": {"on_each_member's_sign": {"agree": 3, "disagree": 0}, "on_each_pair's_order": {"agree": 2, "disagree": 0, "too_close_to_tell": 1}, "mean_difference": 0.00667, "mean_absolute_difference_as_percent_of_the_mean_size": 4.5, "mean_absolute_difference_in_changes_between_members_as_percent_of_their_mean_size": 35.0}, "optB88-vdW against rev-vdW-DF2": {"on_each_member's_sign": {"agree": 3, "disagree": 0}, "on_each_pair's_order": {"agree": 2, "disagree": 0, "too_close_to_tell": 1}, "mean_difference": 0.09, "mean_absolute_difference_as_percent_of_the_mean_size": 15.2, "mean_absolute_difference_in_changes_between_members_as_percent_of_their_mean_size": 10.0}, "RPBE against rev-vdW-DF2": {"on_each_member's_sign": {"agree": 3, "disagree": 0}, "on_each_pair's_order": {"agree": 2, "disagree": 0, "too_close_to_tell": 1}, "mean_difference": 0.02, "mean_absolute_difference_as_percent_of_the_mean_size": 9.0, "mean_absolute_difference_in_changes_between_members_as_percent_of_their_mean_size": 70.0}}}]}